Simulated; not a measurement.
{"formula": "C6H2CdN2O4", "space_group": "P2_1/c", "property": "band gap", "method": {"name": "HSE06, without phonons or spin–orbit coupling, but for the values that name the coupling", "program": "dft", "known_error": "In our tests on 150 semiconductors to which it gave 1 to 4 eV, HSE06 missed the measured gap by 0.3 eV on average, and was up to about 1 eV too narrow in ionic ones."}, "notes": ["Coordinates of k are in the reciprocal axes of the conventional cell."], "values": {"band_gap_eV": 3.62, "gap_type": "indirect", "valence_top_at": "Γ", "conduction_bottom_at": "zone-boundary point k = (0, 0.5, 0)", "least_direct_gap_eV": 3.76, "least_direct_gap_at": "zone-boundary point k = (0, 0.5, 0.5)", "band_gap_with_spin_orbit_eV": 3.62}, "structure": {"cell": {"a": 10.407, "b": 5.446, "c": 11.738, "beta": 103.64}, "sites": [["Cd", "4e", 0.2316, 0.2416, 0.2639], ["C", "4e", 0.0225, 0.6919, 0.4364], ["C", "4e", 0.049, 0.5947, 0.8634], ["C", "4e", 0.1213, 0.5994, 0.5274], ["C", "4e", 0.3807, 0.7297, 0.2819], ["C", "4e", 0.4444, 0.6116, 0.3982], ["C", "4e", 0.4446, 0.2101, 0.0253], ["O", "4e", 0.0435, 0.0169, 0.7163], ["O", "4e", 0.1654, 0.5111, 0.8911], ["O", "4e", 0.3143, 0.5929, 0.204], ["O", "4e", 0.3991, 0.5438, 0.7728], ["N", "4e", 0.0978, 0.0916, 0.0899], ["N", "4e", 0.3905, 0.097, 0.9249], ["H", "4e", 0.2177, 0.6849, 0.5515], ["H", "4e", 0.3985, 0.1225, 0.5463]], "relaxed_in": "r²SCAN+rVV10", "starting_structure": "a measured one from the Crystallography Open Database"}, "ground_state": {"method": "r²SCAN+rVV10", "program": "dft", "energy_above_hull_meV_per_atom": 202, "band_gap_eV": 2.44, "magnetic_order": "none"}, "notes_on_the_results": {"notes": ["Spin–orbit coupling doesn't change the gap in r²SCAN on this structure, and so is taken not to change HSE06's."]}, "run_times": {"this_property": ["HSE06 single point with band energies (60 atoms, 18 k-points, bands at 6 k-points): 40 s on 32 vCPUs (AMD EPYC).", "r²SCAN single point, 2 runs (60 atoms): 12 s (18 k-points) and 22 s (72 k-points) on 16 vCPUs (AMD EPYC).", "r²SCAN single point with band energies, 2 runs (60 atoms, 18 k-points): 18 s (bands at 21 k-points) and 19 s (bands at 46 k-points) on 16 vCPUs (AMD EPYC).", "r²SCAN+SOC single point with band energies (60 atoms, 18 k-points, with a search for the band edges over many further k-points): 38 s on 16 vCPUs (AMD EPYC).", "Together these used 50 vCPU-minutes.", "Of these, the runs added for a study of the band edges with spin–orbit coupling (methods run: r²SCAN, r²SCAN+SOC) used 29 vCPU-minutes.", "A calculation may also rest on runs that weren't added for it."]}}